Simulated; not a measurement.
{"formula": "Na2YWO4(PO4)", "space_group": "Ibca", "property": "band gap", "method": {"name": "HSE06, without phonons or spin–orbit coupling, but for the values that name the coupling", "program": "dft"}, "notes": ["The change that spin–orbit coupling makes to the gap is from HSE06 made self-consistent with it.", "Coordinates of k are in the reciprocal axes of the conventional cell."], "values": {"band_gap_eV": 6.46, "gap_type": "indirect, but nearly direct", "valence_top_at": "zone-boundary point k = (0, 0, 1)", "conduction_bottom_at": "Γ", "least_direct_gap_eV": 6.48, "least_direct_gap_at": "Γ", "band_gap_with_spin_orbit_eV": 6.45, "least_direct_gap_with_spin_orbit_eV": 6.47}, "structure": {"cell": {"a": 6.891, "b": 12.118, "c": 17.95}, "sites": [["Na", "16f", 0.0068, 0.0506, 0.1545], ["Y", "8d", 0.25, 0.3215, 0], ["W", "8e", 0, 0.25, 0.3213], ["P", "8d", 0.25, 0.0686, 0], ["O", "16f", 0.0399, 0.1298, 0.7675], ["O", "16f", 0.075, 0.1476, 0.0071], ["O", "16f", 0.2095, 0.2266, 0.3782], ["O", "16f", 0.2392, 0.0069, 0.5685]], "relaxed_in": "r²SCAN", "starting_structure": "a calculated one from the Materials Project"}, "ground_state": {"method": "r²SCAN", "program": "dft", "energy_above_hull_meV_per_atom": 24, "band_gap_eV": 5.37, "band_gap_with_spin_orbit_eV": 5.35, "magnetic_order": "none"}, "notes_on_the_results": {"on_the_method": {"known_error": "In our tests on 35 oxides of early transition metals to which it gave over 4 eV, HSE06's gap was always wider than the measured one, mostly an edge of absorption, by 1.0 eV on average."}}, "run_times": {"this_property": ["HSE06 single point with band energies (52 atoms, 16 k-points, bands at 4 k-points): 52 s on 32 vCPUs (AMD EPYC).", "HSE06 single point with band energies (52 atoms, 9 k-points, bands at 1 k-point): 40 s on 16 vCPUs (AMD EPYC).", "HSE06+SOC single point with band energies (52 atoms, 9 k-points, bands at 1 k-point): 2.5 min on 32 vCPUs (AMD EPYC).", "Together these used 2.0 vCPU-hours."]}}